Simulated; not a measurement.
{"formula": "PrZnSbO", "space_group": "P4/nmm", "property": "electronic permittivity and Born charges", "method": {"name": "HSE06 perturbation theory, with the ions held, on the structure from r²SCAN", "program": "our DFT code", "known_error": "In our tests of HSE06 on 19 crystals without moments, the electronic permittivity was typically 2% from the measured one, and at worst 35% too low, but no tested crystal had 4f in the core."}, "notes": ["The structure's stability wasn't tested in HSE06.", "The remaining notes are on the crystal's structure and ground state.", "Pr is calculated as trivalent, with its 4f electrons held in the core, so their moment and levels are left out. Its PAW file is pslibrary's, regenerated with an added f projector that was set by agreement with VASP.", "Pr's filled 4f level can really lie above the anions' bands, and narrow the gap greatly.", "The ground state's band edges weren't searched for again with spin–orbit coupling, so its gap with that may be too wide. The ground state's two gaps alone don't show whether spin–orbit coupling has inverted the bands.", "With spin–orbit coupling a gap in r²SCAN is usually too narrow, unless the bands are inverted, so it needn't be nearer the real one than the gap without.", "The ground state's values with spin–orbit coupling are our DFT code's without it, plus the changes that VASP finds in r²SCAN, since our DFT code can't add it with our PAW files that hold 4f electrons in the core."], "caution": "Some of these results are doubtful; see the notes after them.", "values": {"electronic_permittivity": null, "refractive_index": null, "principal_refractive_indices": null, "birefringence": null, "reflectance_below_the_gap": null, "electronic_polarisability_Å3_per_formula_unit": null, "electronic_permittivity_tensor": null, "born_charges_e": null}, "structure": {"origin_choice": 2, "cell": {"a": 4.198, "c": 9.61}, "sites": [["Pr", "2c", 0.25, 0.25, 0.3811], ["Zn", "2a", 0.75, 0.25, 0], ["Sb", "2c", 0.25, 0.25, 0.821], ["O", "2b", 0.75, 0.25, 0.5]], "relaxed_in": "r²SCAN", "starting_structure": "a calculated one from the Materials Project"}, "ground_state": {"method": "r²SCAN", "program": "our DFT code", "energy_above_hull_meV_per_atom": 0, "magnetic_order_without_4f_moments": "none"}, "notes_on_the_results": {"notes": ["The field's first k-mesh was too coarse, so HSE06's response is from a finer one.", "The numbers that follow are only as calculated, and are too unsure to count as results. The response to a field didn't converge with the k-points of our usual mesh, nor with those of a finer one.", "Electronic permittivity ε∞, with the ions held: 10.75 in the plane of a and b and 7.76 along c, with a mean of 9.75. Well below the gap and above the vibrations, the mean gives a refractive index of 3.123, and the birefringence is 0.492, with the lower index for a field along c.", "Born charges in e, as means over directions: Pr +4.92, Zn +1.65 (principal values +0.88, +2.03 and +2.03), Sb −2.98 (principal values −3.44, −3.44 and −2.08), O −3.58 (principal values −4.20, −3.28 and −3.28).", "Where the gap without exact exchange is narrow or closed, as it is here, HSE06's electronic permittivity can be far off.", "Spin–orbit coupling more than halves the gap in r²SCAN, so these values, which leave it out, may be far off.", "The remaining notes are on the crystal's structure and ground state.", "Without spin–orbit coupling, a narrow gap in r²SCAN of a compound of Sb, Te, Hg or Tl can be too wide as well as too narrow."]}, "run_times": {"this_property": ["Our DFT code, HSE06 single point (8 atoms, 64 k-points): 41 s on 16 vCPUs (AMD EPYC).", "Our DFT code, HSE06 DFPT permittivity and Born charges with their ground state (8 atoms, 64 k-points): 5.5 min on 16 vCPUs (AMD EPYC).", "Our DFT code, HSE06 DFPT permittivity and Born charges with their ground state (8 atoms, 216 k-points): 12 min on 32 vCPUs (AMD EPYC).", "Together these used 8.0 vCPU-hours."]}}